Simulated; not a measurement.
{"formula": "Na3AlS3", "space_group": "P2_1/c", "property": "electric field gradients and quadrupole couplings", "method": {"name": "r²SCAN", "program": "dft", "known_error": "In our tests on 74 crystals, 83 quadrupole couplings of various elements lay typically 10% from the measured ones, and within 25% four times in five, though small ones can be far off."}, "notes": ["The gradients are for atoms at rest. Vzz is the tensor's principal value of largest size. A coupling is the size of eQVzz/h, for the isotope's tabulated quadrupole moment Q (Stone, IAEA, INDC(NDS)-0833, 2021). A site's number counts its element's sites in the structure's order.", "The remaining notes are on the crystal's structure and ground state.", "The gap in r²SCAN is typically 20 to 30% too narrow, by our tests."], "caution": "Some of these results are doubtful; see the notes after them.", "values": {"sites": {"Na1": {"Vzz_1e21_V_per_m2": -0.9, "asymmetry": 0.96, "isotope": "23Na", "quadrupole_coupling_size_MHz": 2.26, "highest_NQR_line_MHz": 1.29}, "Na2": {"Vzz_1e21_V_per_m2": 0.59, "asymmetry": 0.14, "isotope": "23Na", "quadrupole_coupling_size_MHz": 1.48, "highest_NQR_line_MHz": 0.742}, "Na3": {"Vzz_1e21_V_per_m2": 0.7, "asymmetry": 0.54, "isotope": "23Na", "quadrupole_coupling_size_MHz": 1.75, "highest_NQR_line_MHz": 0.918}, "Na4": {"Vzz_1e21_V_per_m2": -0.75, "asymmetry": 0.82, "isotope": "23Na", "quadrupole_coupling_size_MHz": 1.88, "highest_NQR_line_MHz": 1.04}, "Na5": {"Vzz_1e21_V_per_m2": 0.78, "asymmetry": 0.69, "isotope": "23Na", "quadrupole_coupling_size_MHz": 1.96, "highest_NQR_line_MHz": 1.06}, "Na6": {"Vzz_1e21_V_per_m2": 0.97, "asymmetry": 0.62, "isotope": "23Na", "quadrupole_coupling_size_MHz": 2.45, "highest_NQR_line_MHz": 1.3}, "Al1": {"Vzz_1e21_V_per_m2": 1.9, "asymmetry": 0.83, "Vzz_axis": "at 88° to its shortest bond (to S)", "isotope": "27Al", "quadrupole_coupling_size_MHz": 6.75, "highest_NQR_line_MHz": 1.84}, "Al2": {"Vzz_1e21_V_per_m2": 1.84, "asymmetry": 0.83, "Vzz_axis": "at 87° to its shortest bond (to S)", "isotope": "27Al", "quadrupole_coupling_size_MHz": 6.51, "highest_NQR_line_MHz": 1.77}, "S1": {"Vzz_1e21_V_per_m2": -5.57, "asymmetry": 0.18, "isotope": "33S", "quadrupole_coupling_size_MHz": 9.35, "highest_NQR_line_MHz": 4.7}, "S2": {"Vzz_1e21_V_per_m2": 5.16, "asymmetry": 0.46, "isotope": "33S", "quadrupole_coupling_size_MHz": 8.65, "highest_NQR_line_MHz": 4.48}, "S3": {"Vzz_1e21_V_per_m2": 4.5, "asymmetry": 0.1, "isotope": "33S", "quadrupole_coupling_size_MHz": 7.54, "highest_NQR_line_MHz": 3.78}, "S4": {"Vzz_1e21_V_per_m2": 4.95, "asymmetry": 0.08, "isotope": "33S", "quadrupole_coupling_size_MHz": 8.31, "highest_NQR_line_MHz": 4.16}, "S5": {"Vzz_1e21_V_per_m2": 5.07, "asymmetry": 0.32, "isotope": "33S", "quadrupole_coupling_size_MHz": 8.51, "highest_NQR_line_MHz": 4.33}, "S6": {"Vzz_1e21_V_per_m2": -4.42, "asymmetry": 0.4, "isotope": "33S", "quadrupole_coupling_size_MHz": 7.41, "highest_NQR_line_MHz": 3.8}}}, "structure": {"cell": {"a": 13.619, "b": 12.053, "c": 7.61, "beta": 98.96}, "sites": [["Na", "4e", 0.0133, 0.2481, 0.0014], ["Na", "4e", 0.1941, 0.5165, 0.5828], ["Na", "4e", 0.2403, 0.6937, 0.0375], ["Na", "4e", 0.2438, 0.1731, 0.4954], ["Na", "4e", 0.3662, 0.088, 0.8898], ["Na", "4e", 0.4742, 0.7363, 0.9207], ["Al", "4e", 0.0733, 0.5063, 0.1748], ["Al", "4e", 0.4347, 0.0216, 0.3197], ["S", "4e", 0.0974, 0.5041, 0.8817], ["S", "4e", 0.1228, 0.6664, 0.3003], ["S", "4e", 0.147, 0.1415, 0.8091], ["S", "4e", 0.371, 0.1848, 0.2376], ["S", "4e", 0.3877, 0.6097, 0.6202], ["S", "4e", 0.3957, 0.5323, 0.0898]], "relaxed_in": "r²SCAN", "starting_structure": "a measured one from the Crystallography Open Database"}, "ground_state": {"method": "r²SCAN", "program": "dft", "energy_above_hull_meV_per_atom": 0, "magnetic_order": "none"}, "notes_on_the_results": {"notes": ["By Löwdin's projections, Al1's p orbital along the axis of Vzz holds 0.55 electrons, and the two across it 0.58 each on average; Al2's p orbital along the axis of Vzz holds 0.57 electrons, and the two across it 0.59 each on average. These counts move charge from anions to cations, so they compare only between sites with like neighbours, and to about 0.03 electron. In our tests an imbalance of under 0.2 electron followed the gradient poorly.", "Where the asymmetry is near 1, Vzz's sign and axis say little."]}, "run_times": {"this_property": ["r²SCAN single point with electric field gradients (56 atoms, 45 k-points): 17 s on 16 vCPUs (AMD EPYC).", "r²SCAN single point (56 atoms, 45 k-points): 38 s on 16 vCPUs (AMD EPYC).", "Together these used 15 vCPU-minutes."]}}